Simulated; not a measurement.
{"formula": "Ni5Ge3", "space_group": "Cmmm", "property": "relaxed structure and formation energy", "method": {"name": "r²SCAN", "program": "dft", "known_error": "On alloys and other crystals with few anions or none in our tests, it missed measured formation enthalpies by 0.05 eV per atom and volumes by 1.5% on average. Its competing phases and elements may have used any of our builds. Put on one zero, their energies agreed within 0.13 meV per atom in nine of ten, but about one magnetic run in fifty ended in another state."}, "notes": ["A learned potential took the relaxation's first steps, and DFT finished it. No distortion of lower symmetry was looked for, except any that an order of spins or orbitals brings, so the crystal may be unstable against one.", "The hull is built from a list of measured and predicted phases of these elements, in the same method. Most of those were relaxed by a learned potential and then loosely by DFT, which in a few left the potential's cell as it was.", "In our tests the cohesive energies of 22 transition metals missed by 0.4 eV per atom on average, and a compound carries its elements' errors in proportion.", "The states at the Fermi level are averaged over about 0.1 eV.", "A label such as Ni1 counts that element's sites, in the structure's order.", "The formation energy is relative to ferromagnetic fcc Ni and diamond Ge."], "structure": {"cell": {"a": 6.434, "b": 7.674, "c": 3.803}, "sites": [["Ni", "2a", 0, 0, 0], ["Ni", "4e", 0.25, 0.25, 0], ["Ni", "4h", 0.2972, 0, 0.5], ["Ge", "2b", 0.5, 0, 0], ["Ge", "4j", 0, 0.2008, 0.5]], "relaxed_in": "r²SCAN", "before_relaxation": {"source": "a calculated one from the Alexandria database", "space_group": "Cmmm", "cell": {"a": 6.518, "b": 7.766, "c": 3.851}, "sites": [["Ni", "2a", 0, 0, 0], ["Ni", "4e", 0.25, 0.25, 0], ["Ni", "4h", 0.2972, 0, 0.5], ["Ge", "2b", 0.5, 0, 0], ["Ge", "4j", 0, 0.1999, 0.5]]}}, "values": {"formation_energy_eV_per_atom": -0.178, "energy_above_hull_meV_per_atom": 92, "cohesive_energy_eV_per_atom": 4.54, "band_gap_eV": 0.0, "states_at_fermi_level_per_eV_per_atom": 0.45, "unenhanced_sommerfeld_coefficient_mJ_per_K2_per_mol_of_atoms": 1.06, "density_g_per_cm3": 9.04, "volume_Å3_per_atom": 11.74, "magnetic_order": "none", "dimensions_of_bonding": 3, "is_polar": false, "nearest_neighbours_Å": {"Ni–Ge": 2.31, "Ni–Ni": 2.5}, "neighbours": {"Ni1": "4 Ge at 2.45 Å and 8 Ni (4 at 2.50 and 4 at 2.70 Å) [cuboctahedron]", "Ni2": "6 Ni (2 at 2.50 and 4 at 2.72 Å) and 6 Ge (2 at 2.50 and 4 at 2.52 Å) [distorted cuboctahedron]", "Ni3": "6 Ge (2 at 2.31, 2 at 2.46 and 2 at 2.64 Å) and 7 Ni (1 at 2.61, 2 at 2.70 and 4 at 2.72 Å)", "Ge1": "8 Ni (4 at 2.31 and 4 at 2.50 Å) [cube]", "Ge2": "10 Ni at 2.45 to 2.64 Å"}, "shortest_distances_of_other_pairs_Å": {"Ge–Ge": 2.98}, "lowest_mixture_of_other_formulas": [{"formula": "Ni19Ge12", "space_group": "C2", "share_of_atoms": 0.912, "formation_energy_eV_per_atom": -0.269, "structure_is_from": "the Materials Project"}, {"formula": "Ni3Ge", "space_group": "Pm-3m", "share_of_atoms": 0.088, "formation_energy_eV_per_atom": -0.244, "structure_is_from": "the Materials Project"}], "energy_above_that_mixture_meV_per_atom": 89}, "notes_on_the_results": {"notes": ["The crystal lies 92 meV per atom above another structure of this formula, one from the Materials Project in space group C2/c. That structure has a formation energy of −0.270 eV per atom and 12.1 Å³ per atom, and is listed with 16 atoms in its primitive cell. On its own mesh of k-points, that structure's gap is zero in r²SCAN.", "No lower state came from starting with parallel spins."]}, "run_times": {"relaxation_and_ground_state": ["The learned potential PET-OMat, first guess at the structure, which DFT may not use (8 atoms): 7 s on 4 vCPUs (AMD EPYC).", "r²SCAN single point, 5 runs (8 atoms): from 7 s (336 k-points, light settings) to 15 s (896 k-points) on 4 vCPUs (AMD EPYC), summing to 55 s.", "r²SCAN relaxation, 2 runs (8 atoms): 10 s (384 k-points, 6 steps) and 12 s (896 k-points, 5 steps) on 16 vCPUs.", "r²SCAN single point with band energies (8 atoms, 490 k-points, bands at 334 k-points): 7 s on 16 vCPUs (AMD EPYC).", "Together these used 12 vCPU-minutes."]}}